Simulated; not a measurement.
{"material": "amorphous As₄₃S₄₀Se₁₇", "nominal_atomic_percent": {"As": 43.0, "S": 40.0, "Se": 17.0}, "how_its_cells_were_made": "A learned potential (a NEP) cooled 6 melts of about 100 atoms (starting temperature 1200 K) at 0.7 K/ps, under 0.3 GPa, and another, PET-MAD, annealed them. VASP, in r²SCAN+rVV10 without spin, then relaxed each glass's atoms and volume at 0 K. The melts were cooled under a load, which was chosen to bring six trial glasses near their measured densities. So fast a quench leaves more disorder than a real glass has, and the composition may really crystallise or unmix.", "cell": "Number 6 of 6. One cell's values scatter about the glass's.", "atoms_in_the_cell": {"As": 44, "S": 41, "Se": 17}, "structure": {"method": "A learned potential's quench, last relaxed in r²SCAN+rVV10 by our DFT code.", "cubic_cell_side_angstrom": 14.103, "positions_angstrom": {"As": [[2.28, 5.03, 0.98], [11.76, 10.26, 4.21], [13.71, 0.39, 9.68], [2.8, 11.68, 12.44], [4.95, 8.69, 8.09], [4.65, 1.96, 11.48], [1.57, 13.09, 1.15], [5.72, 1.58, 5.35], [7.65, 13.44, 3.11], [6.76, 7.07, 8.7], [10.95, 0.82, 11.68], [1.88, 2.74, 9.96], [1.45, 8.73, 12.02], [3.13, 7.25, 5.29], [6.33, 0.11, 11.02], [8.1, 10.08, 4.64], [10.26, 12.54, 9.65], [6.24, 0.85, 0.13], [11.25, 0.63, 0.67], [1.76, 9.85, 6.84], [2.0, 13.08, 7.08], [12.47, 11.56, 0.53], [4.98, 6.16, 2.47], [1.91, 4.49, 7.1], [10.34, 8.31, 0.8], [13.97, 5.59, 12.94], [10.71, 5.41, 7.93], [5.05, 5.14, 10.71], [13.44, 3.39, 1.57], [10.87, 10.58, 6.52], [11.08, 8.32, 9.2], [12.48, 13.73, 5.01], [7.37, 6.48, 0.56], [0.43, 6.42, 9.31], [10.65, 9.49, 12.15], [13.51, 9.0, 6.88], [11.96, 2.45, 6.38], [0.97, 11.62, 5.31], [3.08, 11.83, 4.02], [8.51, 3.04, 7.0], [6.87, 11.33, 9.59], [9.59, 3.78, 0.28], [7.24, 4.73, 5.78], [10.24, 3.92, 3.76]], "S": [[8.26, 12.86, 8.66], [0.56, 8.61, 9.9], [5.52, 5.19, 8.48], [13.72, 2.67, 9.41], [1.59, 3.0, 1.66], [2.93, 2.66, 7.91], [2.3, 13.82, 3.15], [0.64, 10.83, 12.19], [13.11, 0.09, 11.84], [13.61, 6.76, 7.27], [2.58, 6.15, 8.56], [11.26, 6.2, 10.02], [14.06, 11.79, 2.11], [13.31, 8.62, 4.66], [7.43, 4.19, 0.84], [4.21, 1.73, 13.67], [9.15, 9.92, 13.8], [10.69, 5.06, 1.84], [13.8, 1.12, 6.11], [2.06, 4.94, 12.8], [3.48, 7.76, 3.1], [1.73, 11.37, 8.55], [5.18, 8.03, 5.92], [6.39, 3.41, 11.36], [9.93, 9.02, 3.65], [5.11, 6.53, 0.22], [6.92, 11.25, 3.11], [10.8, 0.65, 9.37], [9.27, 9.16, 10.38], [10.91, 7.33, 12.91], [6.73, 3.27, 4.13], [10.65, 0.97, 5.26], [9.43, 1.78, 1.4], [7.31, 14.08, 5.27], [12.35, 9.4, 1.21], [10.03, 7.53, 7.37], [6.57, 10.26, 7.64], [8.89, 4.35, 8.81], [12.96, 1.18, 2.04], [7.01, 7.22, 2.67], [9.23, 11.81, 5.5]], "Se": [[3.16, 11.32, 0.7], [2.0, 0.39, 10.41], [3.42, 4.83, 5.24], [3.73, 9.56, 11.73], [5.52, 0.13, 2.3], [12.19, 12.46, 7.12], [6.44, 1.98, 7.63], [5.99, 12.89, 12.99], [4.17, 12.6, 6.01], [6.59, 6.96, 11.13], [9.28, 5.76, 4.99], [4.96, 12.86, 9.58], [12.48, 4.1, 4.63], [9.7, 12.9, 12.03], [10.66, 12.71, 1.79], [0.26, 6.37, 1.11], [12.99, 3.4, 13.26]]}}, "density": {"method": "The volume that VASP's r²SCAN+rVV10 gave after the learned potential's quench.", "known_error": "It was about 4% under the measured density in 32 chalcogenide glasses and films.", "g_per_cm3": 3.52}, "thermal_conductivity": {"method": "Calculated by the harmonic theory of Allen and Feldman, in r²SCAN+rVV10 without spin, by our plane-wave PAW DFT code. That relaxed the cell's atoms again at its volume, to 0.003 eV/Å, and found its force constants by perturbation theory, at 300 eV and Γ. They were interpolated to 4×4×4 wavevectors, with the long-ranged forces of the Born charges. A mode's diffusivity sums its couplings to the others by the heat flux, and we gave that sum's delta function a Gaussian's standard deviation of 0.5 meV, which is four spacings of the lower half of the modes. The modes have Bose–Einstein statistics, and the structure is frozen at every temperature. Anharmonicity, the long free paths of sound waves, any electrons' heat and a film's interfaces are left out.", "known_error": "It usually reads low, and it failed its check on changes. For about 35 chalcogenide glasses and films at room temperature, it gave a median of about 0.75 of the measured value, and 0.6 to 1.15 for eight in ten. Most bulk selenides read about 0.7, as did Ge₂Sb₂Te₅, the best-measured film, while one laboratory's films and two Te-rich glasses mostly read high. It followed the changes among bulk Ge–Ga–Se glasses, but among like tellurides it did worse than assuming none. Other temperatures are unchecked, and many such glasses soften or crystallise below 600 K.", "cautions": ["Some of these results are doubtful; see the notes after them."], "at_300_k_w_per_m_k": 0.158, "along_x_y_and_z_at_300_k_w_per_m_k": [0.15, 0.159, 0.166], "by_temperature_w_per_m_k": {"100 K": 0.136, "150 K": 0.147, "200 K": 0.153, "250 K": 0.156, "300 K": 0.158, "400 K": 0.16, "500 K": 0.161, "600 K": 0.162}, "notes_on_the_results": {"cautions": ["In this cell, some interpolated modes away from Γ are imaginary, and are left out."]}}, "dielectric_response": {"method": "Perturbation theory in r²SCAN+rVV10 by our DFT code, on one shifted k-point, with the ions' part from the harmonic modes at Γ. One soft mode can dominate that part in a cell.", "known_error": "These weren't checked against measurements, and defect levels in a quenched cell's gap can inflate them. In 99 chalcogenide cells the electronic constant was a median 6% above that of a method in VASP, and the static one 9%.", "electronic_dielectric_constant": 6.76, "static_dielectric_constant": 10.2, "mean_born_charges_e": {"As": 1.7, "S": -1.36, "Se": -1.11}}, "run_times": ["r²SCAN+rVV10 relaxation, perturbation theory with a field and Allen–Feldman sums in our DFT code (102 atoms): 916 s on 16 vCPUs (AMD EPYC)."]}